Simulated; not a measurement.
{"formula": "Cr2RhIr5", "space_group": "Amm2", "property": "Bader charges", "method": {"name": "r²SCAN, with Bader's analysis of the density", "program": "our DFT code", "known_error": "In our tests on over 100 crystals, our DFT code's and VASP's mean charges of an element differed by 0.01 e in the median, and by about 0.3 e at most, in perchlorates, where our DFT code's match a calculation with all the electrons."}, "notes": ["A Bader charge is not an oxidation state: in a salt it's usually smaller, and in an alloy it also counts how the atoms share the space.", "Our own script averages the atoms' charges, and gives any maximum of the density on a bond between two like atoms of a non-metal or metalloid to those atoms.", "Electrons between the atoms, as in an electride, count as an atom's unless the density has a maximum there.", "The values leave out spin–orbit coupling.", "The remaining notes are on the crystal's structure and ground state.", "r²SCAN puts the magnetic metals Cr, Fe and Co too low in energy beside many of their compounds, so one that has been made can seem unstable, most of all where that element is among its competing phases.", "r²SCAN can give a metal moments that are too large, or that the real one lacks, and can choose the wrong order."], "structure": {"cell": {"a": 4.309, "b": 5.412, "c": 9.354}, "sites": [["Cr", "2a", 0, 0, 0], ["Cr", "2b", 0.5, 0, 0.3332], ["Rh", "2a", 0, 0, 0.4986], ["Ir", "2b", 0.5, 0, 0.8344], ["Ir", "4d", 0, 0.2479, 0.2503], ["Ir", "4e", 0.5, 0.249, 0.0823]], "relaxed_in": "r²SCAN", "starting_structure": "a calculated one from the Open Quantum Materials Database"}, "values": {"mean_charges_e": {"Cr": 1.1, "Rh": -0.16, "Ir": -0.41}, "mean_basin_volumes_Å3": {"Cr": 8.8, "Rh": 13.7, "Ir": 15.5}}, "ground_state": {"method": "r²SCAN", "program": "our DFT code", "energy_above_hull_meV_per_atom": 38, "magnetic_order": "ferromagnetic"}, "run_times": {"this_property": ["Our DFT code, r²SCAN single point with Bader charges (8 atoms, 864 k-points, spin-polarised): 66 s on 16 vCPUs (AMD EPYC)."]}}